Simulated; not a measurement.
{"formula": "CaIr4Zn8", "space_group": "I4/mmm", "property": "Mössbauer parameters", "of": {"nucleus": "193Ir"}, "method": {"name": "r²SCAN", "program": "dft", "known_error": "These runs use's own PAW data, which differ from the ground state's."}, "notes": ["Spin–orbit coupling is left out, which can move the gradients at and beside Ir. In our tests it moved some heavy elements' by next to nothing, and Bi's in Bi₂Se₃ by over half."], "values": {"sites": {"Ir": {"isomer_shift_mm_per_s": -0.31, "quadrupole_splitting_mm_per_s": -4.84, "Vzz_1e21_V_per_m2": -31.2, "asymmetry": 0.15, "Vzz_axis": "along c (towards a neighbouring Ir)"}}}, "structure": {"cell": {"a": 8.547, "c": 5.575}, "sites": [["Ca", "2a", 0, 0, 0], ["Ir", "8f", 0.25, 0.25, 0.25], ["Zn", "8i", 0.3262, 0, 0], ["Zn", "8j", 0.2671, 0.5, 0]], "relaxed_in": "r²SCAN", "starting_structure": "a calculated one from the Alexandria database"}, "ground_state": {"method": "r²SCAN", "program": "dft", "energy_above_hull_meV_per_atom": 0, "magnetic_order": "none"}, "notes_on_the_results": {"notes": ["The parameters are for atoms at rest. Velocities are for the γ ray of 73 keV. The splitting has the sign of eQVzz, for the ground level's tabulated quadrupole moment Q of +751 mb (Stone, IAEA, INDC(NDS)-0833, 2021).", "By Löwdin's projections in the DFT code, Ir's d orbitals hold 8.52 electrons, and dxy + dx²−y² − (dxz + dyz)/2 − dz² is +0.12, with z along the axis of Vzz. These counts move charge from anions to cations, so they compare only between sites with like neighbours, and to about 0.03 electron. A positive imbalance makes Vzz more positive, but uneven p orbitals, which aren't counted, often outweigh it.", "The isomer shift is against Ir metal, from the density at the nucleus by a straight line that is fitted to the measured shifts of 7 sites. So few sites make the known error itself unsure, and five of them are complex ions, which we calculated in salts of our own choice."]}, "run_times": {"this_property": ["r²SCAN single point with electric field gradients (13 atoms, 1,215 k-points): 72 s on 4 vCPUs (Intel Xeon).", "r²SCAN single point with electric field gradients on a coarser k-mesh as a check (13 atoms, 500 k-points): 51 s on 4 vCPUs (Intel Xeon).", "r²SCAN single point (13 atoms, 500 k-points): 42 s on 4 vCPUs (AMD EPYC).", "Together these used 11 vCPU-minutes."]}}